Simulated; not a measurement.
{"subject": "InGaZnO₄ with Ge on 11.1% of the In sites (1.4×10²¹ cm⁻³)", "series": ["Dopants on 11.1% of the In sites of InGaZnO₄ (1.4×10²¹ cm⁻³)", "Ge on In in InGaZnO₄"], "host": {"name": "InGaZnO₄", "space_group": "R3m", "conventional_vectors_ang": {"a": [-1.655, 2.867, 0.0], "b": [3.311, 0.0, 0.0], "c": [0.0, 0.0, -25.765]}, "about": "Its lattice was relaxed beforehand in our DFT code, with r²SCAN. It's a crystal with its Ga and Zn in separate layers. Real IGZO has those mixed, and in transistors is mostly amorphous.", "conduction_edge_at": "Γ", "valence_edge_at": "0.33 of the way from Γ to Z"}, "cell": {"about": "One neutral dopant in a periodic cell with the undoped lattice, so the dopants form an ordered array, all of them substitutional, with no pairs, clusters or compensating defects. It doesn't show whether so much can be dissolved, or how much of it would be active in a real sample. In particular, one neutral dopant can't form a negative DX centre by taking another's electron.", "formula": "Zn9In8Ga9O36Ge", "nearest_dopants_apart_ang": 9.9, "vectors_ang": [[-4.966, 8.601, 0.0], [9.932, 0.0, 0.0], [4.966, -0.956, -8.588]]}, "structure": {"method": "r²SCAN in VASP 6.6.1 (our patched build), on a k-mesh of 3×3×3, through Γ, with our own optimiser. PBEsol first relaxed 6 starts with no symmetry in a cell of 63 atoms: the dopant on its site, with its neighbours moved out or in, with a bond broken in either of two ways, and shaken. r²SCAN then relaxed the lowest few there, each with the symmetry that it nearly had, and the best once more with no symmetry and a bond stretched. A form with less symmetry is taken only if it's lower by about 0.03 eV. In r²SCAN, a dopant whose valence differs from the replaced atom's began with a moment, and unless one is given lost it, or was lower without it. A hybrid's own relaxation, which wasn't run, might trap a carrier that this leaves free.", "site": "In site, beside 6 O", "point_group": "m", "dopant's_move_ang": 0.01, "bonds_ang": ["O 1.959", "O 1.959", "O 1.966", "O 1.971", "O 1.971", "O 1.984"], "the_replaced_atom's_bonds_ang": ["O 2.185", "O 2.185", "O 2.185", "O 2.191", "O 2.191", "O 2.191"], "atoms_near_the_dopant_ang": ["Ge 0.000 0.000 0.000", "O 1.455 0.850 1.000", "O -1.455 0.850 1.000", "O 0.000 -1.680 1.021", "O 1.454 -0.842 -1.031", "O -1.454 -0.842 -1.031", "O 0.000 1.690 -1.040", "O 0.000 -0.003 -3.191", "In 1.642 -2.839 -0.008", "In -1.642 -2.839 -0.008", "In 3.284 0.004 -0.009", "In -3.284 0.004 -0.009", "In -1.639 2.852 -0.013", "In 1.639 2.852 -0.013", "Zn 1.622 0.946 2.993", "Zn -1.622 0.946 2.993", "Zn 0.000 -1.871 3.029", "Ga 0.000 1.891 -3.042", "Ga 1.638 -0.939 -3.045", "Ga -1.638 -0.939 -3.045", "O 0.000 0.022 3.643", "O 3.286 -1.896 1.036", "O -3.286 -1.896 1.036", "O 0.000 3.797 1.050", "O 0.000 -3.806 -1.038", "O 3.301 1.914 -1.033", "O -3.302 1.914 -1.033"], "notes": ["This cell's shape keeps only a mirror of the crystal's symmetry."]}, "lattice_strain": {"method": "r²SCAN in VASP 6.6.1 (our patched build): the doped cell's stress, less the undoped cell's and corrected for the plane waves' cutoff and the forces left on its atoms, over the host's stiffness. This is the strain that would free the cell, to first order, averaged over the dopant's orientations. It includes the free carriers' own effect. The bands below are at the undoped lattice, and the gap's further change is the undoped host's under this strain, in r²SCAN.", "known_error": "Against measured lattices, for 17 dopants in Si, Ge, diamond, GaAs, GaSb and two oxides, the median error in the strain over the dopants' density was 0.25 Å³, or 9%, with every sign right, which passed our check. In those oxides, Nb's in SrTiO₃ was 1% too large, and Sn's in In₂O₃ 37% too small. It has no layered host.", "mean_linear_strain_percent": -0.217, "by_axis_percent": {"across c": -0.418, "along c": 0.187}, "linear_strain_over_the_dopants'_density_ang3": -1.59, "gap's_further_change_eV": 0.015}, "bands": {"method": "Each method is a self-consistent run in VASP 6.6.1 (our patched build) on the structure above, with a Gaussian smearing of 0.08 eV and no spin–orbit coupling. Our own script unfolds its orbitals by projecting them on the host's Bloch states. A doped cell's band edge is where most of the weight of the host's edge state has gone, so the dopant's own states may lie in the gap beyond it. Where the dopant splits degenerate states, an edge or valley is the mean of those that fold onto one k-point of the cell. Changes are from the same cell with no dopant, and an edge's own shift is against the mean potential at the cores of the host's atoms beyond the dopant's neighbours. A share on an atom is that of the weight within all the atoms' spheres. Carriers count as free where over half of their orbital (or 35%, if that gives a whole number of them) lies on the host's few states nearest the edge, or nearly all on its nearest dozen, and the edge itself holds some. Two filled orbitals that share one such state evenly count as one. The plane waves reach 430 eV, with the PAW files Ga_d_GW, Ge_d_GW, In_d_GW, O_GW and Zn_GW. The undoped host's Fermi surface for that many carriers comes from fine k-meshes of its primitive cell, in the same method, at 0 K, and gives the rigid bands' values. The unfolded band's shift and slope at one pair of k-points then give the values with the dopant, and those with the same carriers in a uniform background in its place. Those points lie away from the array's Bragg planes, on HSE06's surface for the nearest of 0.5, 1, 2 or 3 carriers in the cell. An ordered array also slows an orbital just by mixing in the host's states that it folds nearby, as a random alloy wouldn't. So the slope is divided by that which the same mixture of up to 14 of the nearest would have in the rigid bands. The Fermi level and the edges keep the array's repulsion between those states, except among nearly level ones, whose mean is taken. The optical mass is ne²/ε₀ωp², with ωp unscreened, so a measured plasma edge lies lower by about √ε∞. It has no enhancement by phonons. None of these functionals has the carriers' dynamical screening, which narrows a real doped crystal's gap, and only the hybrid has part of their exchange. The absorption edge is the lowest vertical transition that the carriers don't block, whether or not it's allowed, with no excitons or band tails. The band that holds no carriers is taken to shift as its edge does. The array folds host states near the conduction edge onto each other, and the dopant's self-consistent potential mixes them. The scattering potential is the root-mean-square matrix element between those that first become nearly level, about 1.51 eV from the edge and 0.73 Å⁻¹ apart, times the cell's volume. Where a second band is nearly level at the same wavevector, the mean includes the element with it too, which may be zero by symmetry. In the Born approximation the rate of scattering between them goes as its square. It isn't a mobility, and says nothing of scattering between other states. It's left out where the dopant mixes them strongly with further levels.", "known_error": "The masses missed our check against measured plasma energies: for 10 pairs of host and dopant, HSE06's median error was 32%, and the meta-GGAs' 19 to 34%. In HSE06, Mo in In₂O₃ got no mass, and counts as a miss. P in Ge was within 1%, Sn in In₂O₃ about 10% too light, C in GaAs 45% too heavy, and Nb in SrTiO₃ 65% too light. Two labs' masses for Al in ZnO themselves differ by a factor of 1.8. The rise of the absorption edge, or of the Fermi level over the valence edge, missed our check: for 10 donors in oxides and GaN, HSE06's was always above the measured one, by a median of 0.24 eV, or 82%, and the meta-GGAs' by 0.23 to 0.29 eV. It had the right order in 39 of the 41 pairs of one lab's samples that differ by over 0.05 eV. The gap's narrowing by carriers missed our check: for Si in β-Ga₂O₃ and Zn in GaAs, HSE06 gave only about 12% of that inferred from measurements, and the meta-GGAs about 5%. In our tests on F in ZnO and Al in Si, a cutoff of 620 eV with finer grids moved the meta-GGAs' change of gap, Fermi level and mass by at most 1%. For Al in 54 atoms of Si, a finer k-mesh moved HSE06's by 3%, 1% and under 1%. The array's shape matters. For 147 dopants in two shapes of cell, scaled to one concentration, r²SCAN's change of gap differed by a median of 0.012 eV (28% of it), and for one in ten by over 0.04 eV, or more than its own size. Between two shapes of cell, for 120 donors and acceptors in r²SCAN, the dopant's effect on the Fermi level differed by a median of 0.006 eV (2% of its depth), and for one in ten by over 0.04 eV (9%). Its effect on the mass differed by under 4% of the mass for nine in ten.", "HSE06, a screened hybrid": {"k_mesh": "2×2×2, shifted off Γ", "spin": "It was run without spin.", "outcome": "Each dopant gives 1 free electron to the host's conduction band, or 1.4×10²¹ cm⁻³.", "undoped_gap_eV": 2.995, "gap_change_eV": -0.315, "conduction_edge": {"shift_eV": -0.298, "weight_kept_percent": 97, "on_the_dopant_percent": 4.1}, "valence_edge": {"shift_eV": 0.016, "weight_kept_percent": 98, "on_the_dopant_percent": 0.0}, "free_electrons": {"with_the_dopant": {"fermi_level_above_the_conduction_edge_eV": 1.369, "fermi_level_above_the_valence_edge_eV": 4.05, "absorption_edge's_rise_eV": 1.064, "optical_mass_in_electron_masses": 0.444, "unscreened_plasma_energy_eV": 2.06}, "undoped_in_a_uniform_background": {"gap_change_eV": -0.13, "fermi_level_above_the_conduction_edge_eV": 1.374, "absorption_edge's_rise_eV": 1.253, "optical_mass_in_electron_masses": 0.441, "unscreened_plasma_energy_eV": 2.06}, "undoped_with_rigid_bands": {"fermi_level_above_the_conduction_edge_eV": 1.329, "absorption_edge's_rise_eV": 1.338, "optical_mass_in_electron_masses": 0.453, "optical_mass_by_axis": {"across c": 0.424, "along c": 0.526}, "unscreened_plasma_energy_eV": 2.04, "states_at_the_fermi_level_per_eV_cm3": 2e+21}}, "band_at_the_fermi_surface": {"slope_over_the_undoped_band's": 1.02, "with_only_the_seven_nearest_put_down_to_the_array": 1.02, "with_the_array's_own_slowing": 1.01, "weight_kept_percent": 95, "on_the_dopant_percent": 4.2, "mostly_in_its_shell": "s", "on_the_replaced_atom_when_undoped_percent": 2.9}, "scattering_potential_for_electrons_eV_ang3": 15.0}, "r²SCAN, a meta-GGA": {"k_mesh": "5×5×5, through Γ", "spin": "It was run without spin.", "outcome": "Each dopant gives 1 free electron to the host's conduction band, or 1.4×10²¹ cm⁻³.", "undoped_gap_eV": 1.749, "gap_change_eV": -0.183, "conduction_edge": {"shift_eV": -0.168, "weight_kept_percent": 97, "on_the_dopant_percent": 3.8}, "valence_edge": {"shift_eV": 0.015, "weight_kept_percent": 98, "on_the_dopant_percent": 0.0}, "free_electrons": {"with_the_dopant": {"fermi_level_above_the_conduction_edge_eV": 1.343, "fermi_level_above_the_valence_edge_eV": 2.908, "absorption_edge's_rise_eV": 1.168, "optical_mass_in_electron_masses": 0.469, "unscreened_plasma_energy_eV": 2.0}, "undoped_in_a_uniform_background": {"gap_change_eV": -0.002, "fermi_level_above_the_conduction_edge_eV": 1.344, "absorption_edge's_rise_eV": 1.351, "optical_mass_in_electron_masses": 0.463, "unscreened_plasma_energy_eV": 2.01}, "undoped_with_rigid_bands": {"fermi_level_above_the_conduction_edge_eV": 1.338, "absorption_edge's_rise_eV": 1.346, "optical_mass_in_electron_masses": 0.464, "optical_mass_by_axis": {"across c": 0.444, "along c": 0.512}, "unscreened_plasma_energy_eV": 2.01, "states_at_the_fermi_level_per_eV_cm3": 2.1e+21}}, "band_at_the_fermi_surface": {"slope_over_the_undoped_band's": 0.99, "with_only_the_seven_nearest_put_down_to_the_array": 0.99, "with_the_array's_own_slowing": 0.98, "weight_kept_percent": 95, "on_the_dopant_percent": 3.9, "mostly_in_its_shell": "s", "on_the_replaced_atom_when_undoped_percent": 3.0}, "scattering_potential_for_electrons_eV_ang3": 15.0}, "TASK, a meta-GGA made for band gaps": {"k_mesh": "5×5×5, through Γ", "spin": "It was run without spin.", "outcome": "Each dopant gives 1 free electron to the host's conduction band, or 1.4×10²¹ cm⁻³.", "undoped_gap_eV": 2.672, "gap_change_eV": -0.228, "conduction_edge": {"shift_eV": -0.214, "weight_kept_percent": 96, "on_the_dopant_percent": 4.4}, "valence_edge": {"shift_eV": 0.014, "weight_kept_percent": 98, "on_the_dopant_percent": 0.0}, "free_electrons": {"with_the_dopant": {"fermi_level_above_the_conduction_edge_eV": 1.252, "fermi_level_above_the_valence_edge_eV": 3.695, "absorption_edge's_rise_eV": 1.035, "optical_mass_in_electron_masses": 0.477, "unscreened_plasma_energy_eV": 1.98}, "undoped_in_a_uniform_background": {"gap_change_eV": -0.034, "fermi_level_above_the_conduction_edge_eV": 1.262, "absorption_edge's_rise_eV": 1.239, "optical_mass_in_electron_masses": 0.47, "unscreened_plasma_energy_eV": 2.0}, "undoped_with_rigid_bands": {"fermi_level_above_the_conduction_edge_eV": 1.249, "absorption_edge's_rise_eV": 1.26, "optical_mass_in_electron_masses": 0.474, "optical_mass_by_axis": {"across c": 0.443, "along c": 0.549}, "unscreened_plasma_energy_eV": 1.99, "states_at_the_fermi_level_per_eV_cm3": 2.1e+21}}, "band_at_the_fermi_surface": {"slope_over_the_undoped_band's": 0.99, "with_only_the_seven_nearest_put_down_to_the_array": 0.99, "with_the_array's_own_slowing": 0.98, "weight_kept_percent": 95, "on_the_dopant_percent": 4.9, "mostly_in_its_shell": "s", "on_the_replaced_atom_when_undoped_percent": 2.8}, "scattering_potential_for_electrons_eV_ang3": 22.0}, "LAK, a meta-GGA made for gaps and bonding": {"k_mesh": "5×5×5, through Γ", "spin": "It was run without spin.", "outcome": "Each dopant gives 1 free electron to the host's conduction band, or 1.4×10²¹ cm⁻³.", "undoped_gap_eV": 1.981, "gap_change_eV": -0.176, "conduction_edge": {"shift_eV": -0.161, "weight_kept_percent": 97, "on_the_dopant_percent": 3.9}, "valence_edge": {"shift_eV": 0.015, "weight_kept_percent": 98, "on_the_dopant_percent": 0.0}, "free_electrons": {"with_the_dopant": {"fermi_level_above_the_conduction_edge_eV": 1.311, "fermi_level_above_the_valence_edge_eV": 3.117, "absorption_edge's_rise_eV": 1.144, "optical_mass_in_electron_masses": 0.468, "unscreened_plasma_energy_eV": 2.0}, "undoped_in_a_uniform_background": {"gap_change_eV": 0.017, "fermi_level_above_the_conduction_edge_eV": 1.312, "absorption_edge's_rise_eV": 1.337, "optical_mass_in_electron_masses": 0.463, "unscreened_plasma_energy_eV": 2.02}, "undoped_with_rigid_bands": {"fermi_level_above_the_conduction_edge_eV": 1.309, "absorption_edge's_rise_eV": 1.317, "optical_mass_in_electron_masses": 0.464, "optical_mass_by_axis": {"across c": 0.443, "along c": 0.511}, "unscreened_plasma_energy_eV": 2.01, "states_at_the_fermi_level_per_eV_cm3": 2.1e+21}}, "band_at_the_fermi_surface": {"slope_over_the_undoped_band's": 0.99, "with_only_the_seven_nearest_put_down_to_the_array": 0.99, "with_the_array's_own_slowing": 0.98, "weight_kept_percent": 96, "on_the_dopant_percent": 3.9, "mostly_in_its_shell": "s", "on_the_replaced_atom_when_undoped_percent": 2.9}, "scattering_potential_for_electrons_eV_ang3": 14.0}, "agreement": "The methods agree on the number of free carriers. At the undoped lattice the gap narrows in HSE06, r²SCAN, TASK and LAK. Against the rigid bands', the optical mass changes by no more than 8% in HSE06, r²SCAN, TASK and LAK."}, "run_times": ["PBEsol relaxation of a doped cell in VASP, 6 runs (63 atoms): 210 to 427 s each on 8 vCPUs (AMD EPYC, Intel Xeon).", "r²SCAN relaxation of a doped cell in VASP, 3 runs (63 atoms): 1,822 to 3,761 s each on 32 vCPUs (AMD EPYC).", "r²SCAN bands of the doped cell in VASP (63 atoms): 2,130 s on 32 vCPUs (AMD EPYC).", "r²SCAN stress of the doped cell in VASP (63 atoms): 3,596 s on 32 vCPUs (AMD EPYC).", "r²SCAN stress of the undoped cell in VASP (63 atoms): 3,792 s on 32 vCPUs (AMD EPYC).", "r²SCAN bands of the undoped cell in VASP (63 atoms): 2,263 s on 32 vCPUs (AMD EPYC).", "r²SCAN bands of the undoped cell with carriers in a uniform background in VASP (63 atoms): 2,370 s on 32 vCPUs (AMD EPYC).", "TASK bands of the doped cell in VASP (63 atoms): 4,095 s on 32 vCPUs (AMD EPYC).", "TASK bands of the undoped cell in VASP (63 atoms): 4,301 s on 32 vCPUs (AMD EPYC).", "TASK bands of the undoped cell with carriers in a uniform background in VASP (63 atoms): 6,111 s on 32 vCPUs (AMD EPYC).", "LAK bands of the doped cell in VASP (63 atoms): 2,123 s on 32 vCPUs (AMD EPYC).", "LAK bands of the undoped cell in VASP (63 atoms): 1,437 s on 32 vCPUs (Intel Xeon).", "LAK bands of the undoped cell with carriers in a uniform background in VASP (63 atoms): 2,678 s on 32 vCPUs (AMD EPYC).", "HSE06 bands of the doped cell in VASP (63 atoms): 7,912 s on 32 vCPUs (AMD EPYC).", "HSE06 bands of the undoped cell in VASP (63 atoms): 5,249 s on 32 vCPUs (AMD EPYC).", "HSE06 bands of the undoped cell with carriers in a uniform background in VASP (63 atoms): 11,354 s on 32 vCPUs (Intel Xeon)."]}